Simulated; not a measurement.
{"formula": "La5NiAu2", "space_group": "Pbam", "property": "plasma frequency and Fermi velocity", "method": {"name": "r²SCAN", "program": "The DFT code and BoltzTraP2 26.3.1", "known_error": "In our tests on 28 metals, its plasma frequencies missed the measured ones by 13% in the median and were mostly too high, most of all in the magnets Fe and FeSn, at 1.7 and 2.6 times the measured."}, "notes": ["BoltzTraP2 interpolated the bands from 1376 irreducible k-points. The sums over the Fermi surface are at 300 K, without spin–orbit coupling. The plasma frequency is Drude's, unscreened. All electrons are taken to have one mean free path λ, which isn't calculated. Correlations that make electrons heavier are left out."], "values": {"plasma_frequency_eV": 2.02, "rms_fermi_velocity_1e5_m_per_s": 1.95, "resistivity_times_mean_free_path_1e-16_ohm_m2": 26.0, "lowest_plasma_frequency_eV": 1.6, "highest_plasma_frequency_eV": 2.65, "resistivity_times_mean_free_path_along_best_axis_1e-16_ohm_m2": 16.7, "resistivity_times_mean_free_path_along_worst_axis_1e-16_ohm_m2": 37.2}, "structure": {"cell": {"a": 9.095, "b": 12.745, "c": 4.06}, "sites": [["La", "2a", 0, 0, 0], ["La", "4g", 0.1558, 0.2893, 0], ["La", "4h", 0.1707, 0.569, 0.5], ["Ni", "2c", 0, 0.5, 0], ["Au", "4h", 0.0684, 0.8229, 0.5]], "relaxed_in": "r²SCAN", "starting_structure": "a calculated one from the Alexandria database"}, "ground_state": {"method": "r²SCAN", "program": "dft", "energy_above_hull_meV_per_atom": 13, "magnetic_order": "none"}, "notes_on_the_results": {"notes": ["The plasma frequency is 2.65 eV along c, 1.63 along b and 1.60 along a, with a root mean square of 2.02. On their own k-mesh, these sums have 1.20 states per eV and atom at the Fermi level.", "The resistivity times λ is 16.7 × 10⁻¹⁶ Ω m² along c, 35.3 along b and 37.2 along a, with a harmonic mean of 26.0."]}, "run_times": {"this_property": ["r²SCAN single point with band energies, 10 runs (16 atoms, 120 k-points): from 24 s (bands at 40 k-points) to 1.7 min (bands at 688 k-points) on 16 vCPUs (AMD EPYC), summing to 10 min.", "BoltzTraP2, band interpolation and Boltzmann transport, 5 runs (16 atoms, 14 bands): from 3 s (40 irreducible k-points) to 14 s (1,376 irreducible k-points) on 4 vCPUs (Intel Xeon), summing to 30 s.", "Together these used 2.7 vCPU-hours."]}}